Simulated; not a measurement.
{"formula": "TmTe3", "space_group": "Cmcm", "property": "band gap", "method": {"name": "HSE06, without phonons or spin–orbit coupling", "program": "our DFT code", "known_error": "In our tests HSE06 closed several narrow gaps, of up to 0.3 eV, and an optical one of 0.75 eV. A zero can also be false where the real crystal has a lower symmetry."}, "notes": ["The calculation keeps the crystal's symmetry, so it could miss a gap that needs orbitals or charges to order, or atoms to pair.", "The remaining notes are on the crystal's structure and ground state.", "Tm is calculated as trivalent, with its 4f electrons held in the core, so their moment and levels are left out. Its PAW file is pslibrary's, regenerated with an added f projector that was set by agreement with VASP.", "The ground state's values with spin–orbit coupling are our DFT code's without it, plus the changes that VASP finds in r²SCAN, since our DFT code can't add it with our PAW files that hold 4f electrons in the core."], "values": {"band_gap_eV": 0.0}, "structure": {"cell": {"a": 4.236, "b": 25.43, "c": 4.345}, "sites": [["Tm", "4c", 0, 0.1707, 0.25], ["Te", "4c", 0, 0.2939, 0.25], ["Te", "4c", 0, 0.5735, 0.25], ["Te", "4c", 0, 0.9264, 0.25]], "relaxed_in": "r²SCAN+rVV10", "starting_structure": "a measured one from the Crystallography Open Database"}, "ground_state": {"method": "r²SCAN+rVV10", "program": "our DFT code", "energy_above_hull_meV_per_atom": 3, "band_gap_eV": 0.0, "band_gap_with_spin_orbit_eV": 0.0, "magnetic_order_without_4f_moments": "none"}, "run_times": {"this_property": ["Our DFT code, HSE06 single point with band energies (8 atoms, 100 k-points, bands at 9 k-points): 4.1 min on 16 vCPUs (AMD EPYC)."]}}